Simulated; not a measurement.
{"material": "amorphous SiO₂/largely crystalline HfO₂ with an oxide layer of 50% Ti and 50% U", "family": "dipole layers between amorphous silica and largely crystalline hafnia", "design": {"dopant": "U", "codopant": "Ti", "share": 50}, "added_cations_1e14_per_cm2": {"Ti": 3.63, "U": 3.63}, "method": "Learned potentials made this structure. NEP89 quenched the two films, and PET-MAD relaxed them, and then, with every mass set to 25 u, melted the middle of the stack at 5000 K, held it at 3200 K for 4.5 ps, cooled it to 1400 K in 9 ps and then to 100 K, and relaxed it. r²SCAN at 500 eV (PAW, Γ point, dipole correction) then relaxed it for up to 12 steps, towards 0.12 eV/Å. Atoms tagged 0 stayed where the potentials put them, and those tagged 2 moved as one body. The undoped stacks' and crystalline oxides' values were calculated beforehand in the DFT code, with the same PAW files. A threshold shift is the vacuum step of a blank, which is the same stack with a layer of HfO₂, less this stack's.", "check_against_measurements": "This method missed its check: for six elements, differences between mean shifts were 0.32 V off, where 0.25 was allowed and predicting no change gives 0.44. That supports a large change's direction, and not its size. The other quantities are unchecked. Measured with Ti alone, in other stacks: about +0.25 V for 1 nm of its oxide (Maeng et al., Applied Physics Letters 96, 082905, 2010). No measured shift was compared for U.", "limits": "There is no silicon channel, gate metal or fixed charge, and the layer was put at the interface by hand. The potentials have no explicit long-range electrostatics. PET-MAD's energies favour large dipoles more than r²SCAN's do, so it probably exaggerates differences between layers. The slab's free faces can set its gap. The melt's height is fixed by an assumed volume for each oxide, which the added thickness mostly repeats.", "note": "This is one small glass. Its step scatters from glass to glass by 0.6 to 1.2 V, depending on the layer, so only the mean of many is a prediction. A state's shares are as the DFT code divides it among the atoms, and another division would give other shares.", "zero_of_the_shifts": "The blank only adds HfO₂ to HfO₂, which should shift nothing, yet its vacuum step lies 0.26 ± 0.05 V from that of the stack with no layer, for an unknown cause. So the zero of these shifts is unsure by about that much, and those from the blank were mostly more negative than the measured ones. This layer's mean shift is negative from the blank and positive from the stack with no layer, so the calculation doesn't show which way it moves a threshold.", "threshold_shift_of_all_cells_V": {"mean": -0.193, "standard_error": 0.068, "cells": 116, "mean_from_the_stack_with_no_layer": 0.072}, "r2SCAN": {"vacuum_step_hafnia_less_silica_eV": -1.109, "slab_gap_eV": 1.852, "highest_filled_state_shares": {"Si": 0.0, "O": 0.96, "Hf": 0.04, "Ti": 0.0, "U": 0.0}, "lowest_empty_state_shares": {"Si": 0.0, "O": 0.08, "Hf": 0.0, "Ti": 0.0, "U": 0.91}, "threshold_shift_V": -0.732, "largest_force_left_eV_per_angstrom": 0.09, "dopants": {"Ti": {"effective_coordination_number": 4.03, "oxygen_bond_angstrom": 1.855, "share_of_its_oxygens_on_Si": 0.47, "share_of_its_oxygens_on_Hf": 0.29}, "U": {"effective_coordination_number": 3.85, "oxygen_bond_angstrom": 1.977, "share_of_its_oxygens_on_Si": 0.12, "share_of_its_oxygens_on_Hf": 0.47}}, "Si_O_Si_bridges": 43, "oxygens_on_one_Si": 10, "O_O_bonds": 0}, "structure_from_the_learned_potentials": {"cell_angstrom": [10.5, 10.5, 30.0], "elements": "Si O O O O Si Si O O O Si O Si O O Si Si O Si Si O O O O O O O Si O O Si O O O O O O O Si O Si Si O O Si O Si O O O O Si O O O O Si O O O Si O O Si O O Si O O Si Si Si O O O O Hf O O Hf Hf O O O O O Hf O O O O O Hf O O O Hf O O O O O O Hf O O Hf Hf Hf O O O O O Hf O O Hf Hf Hf O O Hf O O Hf O O O O Hf Hf O O Hf O Hf O Hf Hf O Hf Hf O Ti U O O O O O O O Ti O O Ti O O O O O O O U O U O U O O Ti", "tags": "1111101001001000110101010100110100111100100110101001001000011110010110111121112112111211121211222122111121221212211111122222212121221122221222221111111111111111111111111111", "positions_angstrom": [[9.729, 2.872, 12.45], [7.255, 6.801, 12.707], [2.935, 8.85, 11.016], [9.378, 8.141, 13.016], [8.435, 3.409, 13.265], [1.683, 9.349, 6.034], [9.195, 6.8, 9.736], [3.358, 4.165, 8.63], [4.925, 0.256, 5.792], [8.413, 7.95, 10.55], [9.61, 0.079, 6.218], [5.833, 0.377, 8.258], [4.034, 1.489, 11.414], [0.012, 7.313, 8.91], [5.95, 8.423, 5.462], [5.747, 9.278, 8.528], [7.986, 2.09, 10.138], [4.505, 2.67, 12.353], [7.364, 8.308, 6.306], [6.655, 0.266, 11.862], [2.105, 6.207, 7.878], [0.405, 3.973, 12.326], [8.967, 1.576, 6.04], [9.827, 10.096, 14.69], [4.511, 8.769, 7.583], [5.388, 8.634, 9.963], [7.072, 8.589, 7.89], [4.584, 9.181, 5.989], [9.378, 2.371, 10.943], [2.608, 0.854, 12.055], [1.116, 0.447, 8.339], [5.075, 0.268, 11.435], [8.209, 4.13, 6.731], [3.106, 8.949, 5.311], [9.623, 2.263, 16.041], [1.251, 6.388, 12.565], [7.518, 0.574, 10.505], [7.1, 9.331, 12.396], [8.014, 2.541, 6.962], [8.266, 6.064, 8.631], [8.042, 8.063, 12.136], [0.682, 6.831, 7.506], [0.907, 7.991, 6.428], [0.743, 9.737, 12.36], [5.727, 6.462, 13.11], [1.533, 2.036, 8.324], [0.006, 9.083, 13.645], [8.243, 2.182, 8.534], [1.59, 5.06, 10.284], [2.145, 10.183, 7.346], [6.48, 2.259, 6.555], [1.873, 10.019, 11.28], [10.131, 0.107, 7.776], [10.202, 5.732, 6.85], [6.864, 1.391, 12.977], [7.892, 6.78, 6.137], [8.597, 5.654, 7.081], [3.987, 2.076, 7.364], [8.492, 9.428, 5.899], [9.692, 5.777, 10.889], [0.61, 5.338, 11.526], [3.711, 6.554, 9.869], [6.881, 3.104, 10.802], [5.31, 1.259, 6.996], [0.48, 10.253, 5.34], [3.602, 1.888, 9.924], [3.064, 2.584, 8.562], [1.234, 10.454, 9.875], [4.718, 7.316, 12.163], [2.675, 5.5, 9.197], [4.188, 7.834, 10.741], [1.106, 6.552, 14.194], [0.085, 7.884, 20.827], [3.211, 0.144, 17.796], [1.959, 9.228, 22.875], [8.666, 10.468, 18.795], [7.163, 8.78, 18.39], [5.037, 7.836, 18.825], [8.958, 9.228, 22.874], [3.792, 9.354, 19.429], [1.902, 6.984, 20.664], [3.709, 8.902, 24.688], [0.429, 10.092, 17.345], [7.554, 0.778, 16.148], [10.459, 0.092, 20.832], [1.955, 1.256, 22.674], [0.384, 4.293, 19.109], [0.147, 5.301, 20.968], [3.803, 5.182, 20.953], [5.458, 3.977, 22.874], [7.205, 0.076, 21.091], [8.959, 3.98, 22.877], [5.477, 6.599, 20.559], [6.312, 3.219, 14.84], [3.708, 1.21, 24.628], [0.207, 6.462, 24.638], [3.71, 10.341, 23.157], [1.917, 8.68, 19.26], [7.209, 6.46, 24.633], [1.96, 3.98, 22.872], [9.046, 7.904, 18.867], [5.685, 10.464, 18.925], [4.676, 2.46, 19.237], [5.582, 1.209, 20.614], [0.211, 3.65, 24.687], [7.102, 7.82, 20.328], [5.458, 7.756, 24.264], [0.207, 10.343, 23.158], [7.398, 4.023, 19.199], [7.207, 3.651, 24.689], [2.029, 3.306, 18.527], [0.208, 8.904, 24.687], [8.956, 1.257, 22.677], [8.188, 5.017, 16.154], [2.235, 4.333, 16.299], [6.914, 6.906, 17.394], [0.285, 7.416, 17.043], [8.82, 1.22, 20.476], [8.902, 6.683, 20.548], [8.958, 7.757, 24.264], [8.96, 6.508, 22.68], [3.71, 6.46, 24.636], [5.458, 2.505, 24.263], [5.456, 1.256, 22.677], [0.208, 1.21, 24.63], [3.688, 4.377, 19.04], [7.206, 8.902, 24.688], [3.895, 0.082, 20.972], [5.456, 6.504, 22.68], [0.032, 1.72, 13.283], [8.958, 2.505, 24.263], [1.957, 7.758, 24.268], [3.756, 5.524, 17.258], [7.295, 5.333, 21.027], [0.209, 5.095, 23.165], [5.459, 9.227, 22.872], [3.709, 5.094, 23.162], [7.209, 1.209, 24.634], [10.458, 9.308, 19.272], [7.209, 5.092, 23.162], [1.957, 6.508, 22.683], [1.958, 2.505, 24.26], [7.21, 10.343, 23.16], [3.708, 3.651, 24.688], [2.122, 9.777, 16.589], [4.98, 7.25, 16.663], [3.145, 8.259, 16.541], [10.172, 6.035, 14.732], [2.065, 3.012, 14.778], [5.679, 4.889, 12.825], [5.66, 5.104, 19.113], [3.754, 7.828, 20.89], [4.83, 0.866, 15.579], [6.309, 3.209, 12.582], [3.914, 3.118, 16.818], [7.117, 2.57, 20.52], [9.142, 10.371, 16.361], [9.471, 2.873, 19.504], [2.038, 0.251, 15.05], [6.894, 2.928, 17.586], [2.286, 5.808, 14.982], [8.964, 5.364, 18.886], [0.39, 4.71, 17.096], [1.987, 5.717, 19.185], [9.341, 6.407, 16.665], [1.123, 8.183, 14.418], [7.966, 2.779, 15.478], [8.442, 8.78, 16.618], [5.026, 1.539, 17.236], [5.77, 9.024, 16.722], [5.395, 6.808, 14.663], [1.735, 1.574, 13.87]]}, "structure_after_r2SCAN": {"cell_angstrom": [10.5, 10.5, 30.0], "elements": "Si O O O O Si Si O O O Si O Si O O Si Si O Si Si O O O O O O O Si O O Si O O O O O O O Si O Si Si O O Si O Si O O O O Si O O O O Si O O O Si O O Si O O Si O O Si Si Si O O O O Hf O O Hf Hf O O O O O Hf O O O O O Hf O O O Hf O O O O O O Hf O O Hf Hf Hf O O O O O Hf O O Hf Hf Hf O O Hf O O Hf O O O O Hf Hf O O Hf O Hf O Hf Hf O Hf Hf O Ti U O O O O O O O Ti O O Ti O O O O O O O U O U O U O O Ti", "tags": "1111101001001000110101010100110100111100100110101001001000011110010110111121112112111211121211222122111121221212211111122222212121221122221222221111111111111111111111111111", "positions_angstrom": [[9.724, 2.891, 12.39], [7.269, 6.74, 12.552], [2.922, 8.81, 10.935], [9.396, 8.087, 12.963], [8.41, 3.397, 13.195], [1.683, 9.349, 6.034], [9.194, 6.81, 9.724], [3.358, 4.165, 8.63], [4.925, 0.256, 5.792], [8.431, 7.994, 10.503], [9.61, 0.079, 6.218], [5.833, 0.377, 8.258], [4.058, 1.44, 11.387], [0.012, 7.313, 8.91], [5.95, 8.423, 5.462], [5.747, 9.278, 8.528], [8.0, 2.053, 10.121], [4.484, 2.583, 12.391], [7.364, 8.308, 6.306], [6.711, 0.232, 11.861], [2.105, 6.207, 7.878], [0.398, 3.995, 12.328], [8.967, 1.576, 6.04], [9.794, 10.047, 14.652], [4.511, 8.769, 7.583], [5.404, 8.618, 9.955], [7.072, 8.589, 7.89], [4.584, 9.181, 5.989], [9.386, 2.457, 10.865], [2.638, 0.771, 12.002], [1.116, 0.447, 8.339], [5.144, 0.263, 11.381], [8.209, 4.13, 6.731], [3.106, 8.949, 5.311], [9.481, 1.979, 15.962], [1.271, 6.414, 12.522], [7.627, 0.521, 10.534], [7.106, 9.289, 12.412], [8.014, 2.541, 6.962], [8.266, 6.064, 8.631], [8.057, 8.043, 12.086], [0.682, 6.831, 7.506], [0.907, 7.991, 6.428], [0.795, 9.689, 12.395], [5.745, 6.393, 12.94], [1.533, 2.036, 8.324], [-0.006, 9.023, 13.648], [8.243, 2.182, 8.534], [1.578, 5.062, 10.267], [2.145, 10.183, 7.346], [6.48, 2.259, 6.555], [1.865, 9.963, 11.245], [10.131, 0.107, 7.776], [10.202, 5.732, 6.85], [6.913, 1.347, 12.99], [7.892, 6.78, 6.137], [8.597, 5.654, 7.081], [3.987, 2.076, 7.364], [8.492, 9.428, 5.899], [9.682, 5.797, 10.889], [0.604, 5.352, 11.509], [3.741, 6.524, 9.853], [6.817, 2.983, 10.759], [5.31, 1.259, 6.996], [0.48, 10.253, 5.34], [3.61, 1.886, 9.921], [3.064, 2.584, 8.562], [1.194, 10.435, 9.873], [4.709, 7.342, 12.14], [2.675, 5.5, 9.197], [4.193, 7.819, 10.7], [1.105, 6.479, 14.152], [0.106, 7.532, 20.611], [3.227, -0.137, 17.599], [1.986, 8.838, 22.652], [8.693, 10.218, 18.527], [7.152, 8.474, 18.25], [5.093, 7.536, 18.634], [8.985, 8.838, 22.651], [3.79, 9.019, 19.202], [1.917, 6.623, 20.455], [3.736, 8.512, 24.465], [0.446, 9.816, 17.178], [7.373, 0.555, 16.054], [10.474, -0.253, 20.595], [1.982, 0.865, 22.451], [0.402, 3.963, 18.882], [0.174, 4.947, 20.746], [3.835, 4.787, 20.743], [5.485, 3.586, 22.651], [7.242, -0.292, 20.841], [8.986, 3.59, 22.654], [5.478, 6.238, 20.359], [6.228, 3.144, 14.694], [3.735, 0.819, 24.405], [0.234, 6.071, 24.416], [3.737, 9.951, 22.934], [1.931, 8.338, 19.067], [7.236, 6.07, 24.41], [1.987, 3.59, 22.649], [9.006, 7.638, 18.72], [5.698, 10.142, 18.695], [4.679, 2.092, 19.04], [5.608, 0.848, 20.408], [0.238, 3.26, 24.464], [7.099, 7.454, 20.169], [5.485, 7.366, 24.041], [0.234, 9.953, 22.935], [7.432, 3.702, 19.02], [7.234, 3.26, 24.466], [2.029, 2.983, 18.268], [0.235, 8.514, 24.464], [8.983, 0.866, 22.454], [8.218, 4.704, 15.973], [2.242, 4.104, 16.133], [6.961, 6.626, 17.219], [0.265, 7.103, 17.015], [8.841, 0.896, 20.273], [8.922, 6.354, 20.361], [8.985, 7.366, 24.042], [8.987, 6.117, 22.457], [3.737, 6.07, 24.413], [5.485, 2.114, 24.04], [5.483, 0.865, 22.454], [0.235, 0.82, 24.407], [3.731, 3.997, 18.826], [7.234, 8.511, 24.465], [3.922, -0.289, 20.752], [5.483, 6.113, 22.457], [-0.028, 1.67, 13.165], [8.986, 2.115, 24.04], [1.984, 7.367, 24.045], [3.799, 5.25, 17.069], [7.329, 4.954, 20.807], [0.236, 4.705, 22.942], [5.486, 8.836, 22.649], [3.736, 4.704, 22.94], [7.236, 0.819, 24.412], [10.49, 8.966, 19.056], [7.236, 4.702, 22.939], [1.984, 6.117, 22.46], [1.986, 2.115, 24.037], [7.237, 9.953, 22.938], [3.735, 3.261, 24.465], [2.101, 9.516, 16.389], [4.967, 6.947, 16.494], [3.154, 7.992, 16.416], [10.146, 5.948, 14.61], [2.082, 2.845, 14.584], [5.635, 4.854, 12.548], [5.676, 4.772, 18.902], [3.772, 7.456, 20.656], [4.719, 0.664, 15.345], [6.265, 3.167, 12.522], [3.946, 2.843, 16.662], [7.131, 2.212, 20.301], [9.038, 10.214, 16.343], [9.47, 2.566, 19.302], [2.021, 0.096, 14.923], [6.85, 2.694, 17.376], [2.262, 5.667, 14.9], [8.99, 5.07, 18.68], [0.387, 4.435, 16.881], [2.029, 5.36, 18.973], [9.295, 6.148, 16.543], [1.088, 8.107, 14.466], [7.863, 2.547, 15.303], [8.424, 8.57, 16.466], [5.036, 1.214, 17.023], [5.728, 8.712, 16.498], [5.458, 6.579, 14.517], [1.67, 1.396, 13.74]]}, "run_times": ["melt and quench of 2 cells with the learned potential PET-MAD, 64 runs (172 atoms): 2,239 to 7,518 s each on 4 vCPUs (AMD EPYC, Intel Xeon).", "r²SCAN relaxation, 127 runs (172 atoms): 419 to 7,161 s each on 16 vCPUs (AMD EPYC, Intel Xeon).", "HSE06 single point, 3 runs (172 atoms): 728 to 854 s each on 16 vCPUs (AMD EPYC)."]}